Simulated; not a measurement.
{"formula": "La2U2Se9", "space_group": "Pmma", "property": "a calculation that gave no result", "of": {"calculation": "small strains"}, "method": {"name": "small strains, for the crystal as relaxed in r²SCAN+rVV10", "program": "The DFT code for the ground state"}, "notes": ["The remaining notes are on the crystal's structure and ground state.", "A partly filled 5f shell has several states in r²SCAN, and a calculation can end in one that is up to 0.1 eV per atom above the lowest, with another gap and another ranking of the magnetic orders.", "The ground state's moments on uranium are the spins alone, without the orbital moments that spin–orbit coupling brings. The real moments on uranium, and their order, may be quite different, or they may vanish.", "r²SCAN puts the filled 5f levels of uranium too high and the empty ones too low, which can close a gap, and then makes its magnetic order unreliable.", "r²SCAN+rVV10 can give a metal moments that are too large, or that the real one lacks, and can choose the wrong order."], "caution": "The crystal's structure or ground state is in some doubt; see the notes after the results.", "structure": {"cell": {"a": 10.856, "b": 5.549, "c": 10.648}, "sites": [["La", "2e", 0.25, 0, 0.0707], ["La", "2e", 0.25, 0, 0.523], ["U", "4j", 0.0072, 0.5, 0.7512], ["Se", "2f", 0.25, 0.5, 0.1842], ["Se", "4g", 0, 0.2527, 0], ["Se", "4i", 0.0544, 0, 0.3089], ["Se", "4j", 0.1236, 0.5, 0.5], ["Se", "4k", 0.25, 0.2512, 0.786]], "relaxed_in": "r²SCAN+rVV10", "starting_structure": "a measured one from the Crystallography Open Database"}, "ground_state": {"method": "r²SCAN+rVV10", "program": "dft", "energy_above_hull_meV_per_atom": 4, "magnetic_order": "ferromagnetic", "kind_of_order_is_decided_in_this_method": false}, "notes_on_the_results": {"notes": ["A strained cell's electrons did not reach self-consistency.", "The remaining notes are on the crystal's structure and ground state.", "The magnetic order is undecided, since the runs disagree on how the lowest states rank.", "The magnetic order is in doubt, since the runs that ranked the orders may have filled the orbitals differently.", "Spin–orbit coupling takes the ground state's density of states at the Fermi level from 0.20 to 0.26 per eV per atom."]}, "run_times": {"this_calculation": ["r²SCAN+rVV10 relaxation in a fixed cell for the elastic constants, 4 runs (26 atoms, 225 k-points, spin-polarised): from 56 min (7 steps) to 1.7 h (6 steps) on 16 vCPUs (Intel Xeon), summing to 4.8 h.", "r²SCAN+rVV10 relaxation in a fixed cell for the elastic constants, with its SCF unconverged, 11 runs (26 atoms, 225 k-points, spin-polarised): 11 to 72 min each on 16 vCPUs, summing to 7.0 h.", "Together these used 190 vCPU-hours."]}}